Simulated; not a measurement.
{"formula": "CsInBr3", "space_group": "P-1", "property": "relaxed structure and formation energy", "method": {"name": "r²SCAN+rVV10", "program": "dft"}, "notes": ["A learned potential took the relaxation's first steps, and DFT finished it. No distortion of lower symmetry was looked for, except any that an order of spins or orbitals brings, so the crystal may be unstable against one.", "The hull is built from a list of measured and predicted phases of these elements, in the same method. Most of those were relaxed by a learned potential and then loosely by DFT, which in a few left the potential's cell as it was.", "A label such as Br1 counts that element's sites, in the structure's order.", "The formation energy is relative to bcc Cs, fcc In and solid Br₂.", "The gap of a halide in r²SCAN+rVV10 is typically 25 to 35% too narrow, by our tests."], "values": {"formation_energy_eV_per_atom": -1.402, "energy_above_hull_meV_per_atom": 32, "cohesive_energy_eV_per_atom": 2.98, "band_gap_eV": 3.14, "gap_is_direct": false, "least_direct_gap_eV": 3.2, "density_g_per_cm3": 3.94, "volume_Å3_per_atom": 41.05, "magnetic_order": "none", "dimensions_of_bonding": 3, "is_polar": false, "nearest_neighbours_Å": {"In–Br": 2.58, "Cs–Br": 3.61}, "neighbours": {"Cs": "8 Br at 3.61 to 3.72 Å", "In": "3 Br (1 at 2.58, 1 at 2.59 and 1 at 2.61 Å) and 1 In at 2.77 Å [InBr₃, with angles of 95, 96 and 111°]", "Br1": "1 In at 2.58 Å and 2 Cs at 3.61 and 3.68 Å", "Br2": "1 In at 2.59 Å and 3 Cs (2 at 3.67 and 1 at 3.70 Å)", "Br3": "1 In at 2.61 Å and 3 Cs (2 at 3.70 and 1 at 3.72 Å)"}, "lowest_mixture_of_other_formulas": [{"formula": "Cs3In2Br9", "space_group": "P6_3/mmc", "share_of_atoms": 0.933, "formation_energy_eV_per_atom": -1.537, "structure_is_from": "Alexandria"}, {"formula": "In", "share_of_atoms": 0.067}], "energy_above_that_mixture_meV_per_atom": 32}, "structure": {"cell": {"a": 6.074, "b": 7.888, "c": 9.103, "alpha": 103.92, "beta": 95.96, "gamma": 100.98}, "sites": [["Cs", "2i", 0.1865, 0.1774, 0.3235], ["In", "2i", 0.3316, 0.3965, 0.8804], ["Br", "2i", 0.0401, 0.7487, 0.0412], ["Br", "2i", 0.2477, 0.5509, 0.6661], ["Br", "2i", 0.384, 0.1023, 0.6961]], "relaxed_in": "r²SCAN+rVV10", "before_relaxation": {"source": "a calculated one from the Alexandria database", "space_group": "P-1", "cell": {"a": 6.431, "b": 8.211, "c": 9.499, "alpha": 105.7, "beta": 98.79, "gamma": 101.26}, "sites": [["Cs", "2i", 0.1829, 0.1848, 0.323], ["In", "2i", 0.3357, 0.391, 0.8769], ["Br", "2i", 0.014, 0.7479, 0.0482], ["Br", "2i", 0.2529, 0.5532, 0.6787], ["Br", "2i", 0.3764, 0.104, 0.6898]]}}, "notes_on_the_results": {"notes": ["Another structure of this formula, one built by analogy with a form of KInBr₃, in space group P-3, lies 23 meV per atom below the crystal. That structure has a formation energy of −1.425 eV per atom and 38.7 Å³ per atom, and is listed with 20 atoms in its primitive cell. On its own mesh of k-points, that structure's gap is 3.0 eV in r²SCAN+rVV10.", "No moments survive from a start with parallel spins.", "The band gap is indirect, from the zone-boundary point k = (0.5, −0.5, 0) to the zone-boundary point k = (0, 0, 0.5). The least direct gap lies at the zone-boundary point k = (0, 0, 0.5). Here k is in the reciprocal axes of the conventional cell."], "on_the_method": {"known_error": "On compounds with a large volume per atom in our tests, it missed measured formation enthalpies by 0.06 eV per atom and volumes by 1.7% on average. Its competing phases and elements may have used any of our builds. Put on one zero, their energies agreed within 0.13 meV per atom in nine of ten, but about one magnetic run in fifty ended in another state."}}, "run_times": {"relaxation_and_ground_state": ["The learned potential PET-MAD, first guess at the structure, which DFT may not use (10 atoms): 10 s on 4 vCPUs (Intel Xeon).", "r²SCAN+rVV10 single point (10 atoms, 30 k-points, spin-polarised): 5 s on 16 vCPUs (AMD EPYC).", "r²SCAN+rVV10 relaxation, 2 runs (10 atoms): 8 s (30 k-points, 7 steps) and 8 s (112 k-points, 2 steps) on 16 vCPUs (AMD EPYC).", "r²SCAN+rVV10 single point with band energies, 2 runs (10 atoms, 30 k-points): 4 s (bands at 29 k-points) and 7 s (bands at 117 k-points) on 16 vCPUs (AMD EPYC).", "Together these used 9.2 vCPU-minutes."]}}